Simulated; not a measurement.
{"formula": "YCrGeO5", "space_group": "Pbam", "property": "electric field gradients and quadrupole couplings", "method": {"name": "r²SCAN+U (U = 1 eV on Cr)", "program": "dft", "known_error": "In our tests on 74 crystals, none a known magnet or with a U, 83 quadrupole couplings lay typically 10% from the measured ones, but small ones can be far off, and in four salts with nearly degenerate d orbitals Fe's Mössbauer splittings were mostly 1.6 to 3 times too large."}, "notes": ["The gradients are for atoms at rest. Vzz is the tensor's principal value of largest size. A coupling is the size of eQVzz/h, for the isotope's tabulated quadrupole moment Q (Stone, IAEA, INDC(NDS)-0833, 2021). A site's number counts its element's sites in the structure's order.", "The gradients are those of the magnetic state, whose order, uneven filling of the orbitals or slight distortion can give a site a gradient or an asymmetry that the structure's symmetry forbids. Where it makes a site's atoms differ, the largest is given. An NQR line leaves out the hyperfine field of that order, which would split it.", "The remaining notes are on the crystal's structure and ground state.", "In our tests on oxides, the gap in r²SCAN with a U missed measured ones by 0.5 eV on average, and was about as often too wide as too narrow.", "r²SCAN+U can choose the wrong magnetic order, or give one to a crystal that really has none."], "caution": "Some of these results are doubtful; see the notes after them.", "structure": {"cell": {"a": 7.365, "b": 8.424, "c": 5.688}, "sites": [["Y", "4g", 0.1447, 0.3259, 0], ["Cr", "4e", 0, 0, 0.2522], ["Ge", "4h", 0.1136, 0.644, 0.5], ["O", "4f", 0, 0.5, 0.2872], ["O", "4g", 0.1693, 0.0556, 0], ["O", "4h", 0.1622, 0.0768, 0.5], ["O", "8i", 0.1056, 0.783, 0.252]], "relaxed_in": "r²SCAN+U (U = 1 eV on Cr)", "starting_structure": "a calculated one from the Materials Project"}, "values": {"sites": {"Y": {"Vzz_1e21_V_per_m2": 6.78, "asymmetry": 0.83}, "Cr": {"Vzz_1e21_V_per_m2": 1.35, "asymmetry": 0.38, "isotope": "53Cr", "quadrupole_coupling_size_MHz": 4.9, "highest_NQR_line_MHz": 2.51}, "Ge": {"Vzz_1e21_V_per_m2": 3.21, "asymmetry": 0.04, "isotope": "73Ge", "quadrupole_coupling_size_MHz": 15.2, "highest_NQR_line_MHz": 2.54}, "O1": {"Vzz_1e21_V_per_m2": -4.86, "asymmetry": 0.62, "Vzz_axis": "at 83° to its shortest bond (to Ge)", "isotope": "17O", "quadrupole_coupling_size_MHz": 3.01, "highest_NQR_line_MHz": 0.848}, "O2": {"Vzz_1e21_V_per_m2": 1.82, "asymmetry": 0.78, "Vzz_axis": "along c", "isotope": "17O", "quadrupole_coupling_size_MHz": 1.13, "highest_NQR_line_MHz": 0.309}, "O3": {"Vzz_1e21_V_per_m2": 9.23, "asymmetry": 0.65, "Vzz_axis": "towards a neighbouring Ge", "isotope": "17O", "quadrupole_coupling_size_MHz": 5.72, "highest_NQR_line_MHz": 1.6}, "O4": {"Vzz_1e21_V_per_m2": 7.96, "asymmetry": 0.29, "Vzz_axis": "towards a neighbouring Ge", "isotope": "17O", "quadrupole_coupling_size_MHz": 4.93, "highest_NQR_line_MHz": 1.45}}}, "ground_state": {"method": "r²SCAN+U", "program": "dft", "energy_above_hull_meV_per_atom": 0, "magnetic_order": "antiferromagnetic"}, "notes_on_the_results": {"notes": ["By Löwdin's projections, O1's p orbital along the axis of Vzz holds 1.77 electrons, and the two across it 1.63 each on average; O3's p orbital along the axis of Vzz holds 1.56 electrons, and the two across it 1.77 each on average; O4's p orbital along the axis of Vzz holds 1.55 electrons, and the two across it 1.75 each on average. These counts move charge from anions to cations, so they compare only between sites with like neighbours, and to about 0.03 electron. In our tests such counts followed large changes of a gradient, but not always those of about 10%.", "Where the asymmetry is near 1, Vzz's sign and axis say little."]}, "run_times": {"this_property": ["r²SCAN+U single point with electric field gradients (32 atoms, 120 k-points, spin-polarised): 58 s on 16 vCPUs (AMD EPYC).", "r²SCAN+U single point (32 atoms, 120 k-points, spin-polarised): 64 s on 16 vCPUs (AMD EPYC).", "Together these used 33 vCPU-minutes."]}}